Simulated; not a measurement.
{"formula": "Ba8NiAu2", "space_group": "C2/m", "property": "Mössbauer parameters", "of": {"nucleus": "197Au"}, "method": {"name": "r²SCAN", "program": "dft", "known_error": "Those of linear gold(I) were 11 to 38% too small, and those of square-planar gold(III) up to 1.9 mm/s off, most of all where the measured one is near zero. These runs use the DFT code's usual PAW data, as the ground state did."}, "notes": ["The hyperfine field rests on the calculated magnetic order, leaves out its orbital and dipolar parts, which can be as large, and isn't given as a value. It has hardly been tested at this nucleus, and may be several times off.", "Spin–orbit coupling is left out, which can move the gradients at and beside Au. In our tests it moved some heavy elements' by next to nothing, and Bi's in Bi₂Se₃ by over half.", "The gradients are those of the magnetic state, whose order, uneven filling of the orbitals or slight distortion can give a site a gradient or an asymmetry that the structure's symmetry forbids.", "The line was fitted to shifts from −1.47 to +2.45 mm/s, so one outside that range may be further off.", "The remaining notes are on the crystal's structure and ground state.", "r²SCAN can give a metal moments that are too large, or that the real one lacks, and can choose the wrong order."], "caution": "The crystal's structure or ground state is in some doubt; see the notes after the results.", "structure": {"cell": {"a": 14.015, "b": 10.13, "c": 7.867, "beta": 108.15}, "sites": [["Ba", "4i", 0.1333, 0, 0.7579], ["Ba", "4i", 0.424, 0, 0.2387], ["Ba", "8j", 0.1432, 0.2035, 0.2508], ["Ni", "2a", 0, 0, 0], ["Au", "4i", 0.311, 0, 0.5486]], "relaxed_in": "r²SCAN", "starting_structure": "a guess, made by putting other elements into a known structure and scaling its cell"}, "values": {"sites": {"Au": {"isomer_shift_mm_per_s": null, "quadrupole_splitting_mm_per_s": -0.83, "Vzz_1e21_V_per_m2": -7.74, "asymmetry": 0.31, "Vzz_axis": "at 76° to its shortest bond (to Ba)", "contact_hyperfine_field_T": null}}}, "ground_state": {"method": "r²SCAN", "program": "dft", "energy_above_hull_meV_per_atom": null, "magnetic_order": "ferromagnetic", "kind_of_order_is_decided_in_this_method": false}, "notes_on_the_results": {"notes": ["The parameters are for atoms at rest. Velocities are for the γ ray of 77.3 keV. The splitting has the sign of eQVzz, for the ground level's tabulated quadrupole moment Q of +547 mb (Stone, IAEA, INDC(NDS)-0833, 2021).", "At Au the isomer shift comes out as +7.66 mm/s.", "At Au the calculation gives a contact hyperfine field of +15.0 T, counted as positive along the crystal's net spin moment.", "The isomer shift is against a source in Pt, from the density at the nucleus by a straight line that is fitted to the measured shifts of 12 sites. It misses those by nearly a fifth of their range, so the shift isn't given as a value.", "The remaining notes are on the crystal's structure and ground state.", "The magnetic order is undecided, since no order with opposed spins was tried.", "We don't give the energy above the hull, which is in doubt."]}, "run_times": {"this_property": ["r²SCAN single point with electric field gradients (11 atoms, 392 k-points, spin-polarised): 16 min on 16 vCPUs (Intel Xeon).", "r²SCAN single point with electric field gradients on a coarser k-mesh as a check (11 atoms, 175 k-points, spin-polarised): 2.4 min on 16 vCPUs (Intel Xeon).", "Together these used 4.9 vCPU-hours."]}}